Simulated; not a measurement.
{"formula": "CaLaON", "space_group": "P4/mmm", "property": "refractive index and optical absorption", "method": {"name": "r²SCAN by independent particles, moved to HSE06's gap, without excitons, local fields, phonons or spin–orbit coupling", "program": "dft", "known_error": "In our tests on 54 crystals with direct gaps over 1.2 eV, it missed the refractive index measured below the gap by 3% on average, while Abbe numbers were about a quarter too high, and absorption near the edge was often only half the measured."}, "notes": ["r²SCAN misplaces the f levels of La, so the transitions from or to them are unreliable.", "The onsets share the error of HSE06's gap. In our tests on 150 semiconductors to which it gave 1 to 4 eV, HSE06 missed the measured gap by 0.3 eV on average, and was up to about 1 eV too narrow in ionic ones."], "caution": "Some of these results are doubtful; see the notes after them.", "values": {"refractive_index_at_long_wavelengths": 2.35, "electronic_permittivity": 5.53, "refractive_index_at_589_nm": 2.47, "refractive_index_at_589_nm_by_polarisation": {"across c": 2.57, "along c": 2.24}, "birefringence_at_long_wavelengths": 0.149, "birefringence_at_589_nm": 0.338, "abbe_number": null, "onset_of_direct_absorption_at_1_per_μm_eV": 1.45, "onset_above_band_gap_eV": 0.4, "onset_of_direct_absorption_at_10_per_μm_eV": 2.64, "direct_absorption_at_589_nm_per_μm": 6.4, "efficiency_of_an_ideal_solar_cell_0.5_μm_thick_by_direct_absorption_percent": 21.1}, "structure": {"cell": {"a": 3.635, "c": 5.031}, "sites": [["Ca", "1a", 0, 0, 0], ["La", "1d", 0.5, 0.5, 0.5], ["O", "1c", 0.5, 0.5, 0], ["N", "1b", 0, 0, 0.5]], "relaxed_in": "r²SCAN", "starting_structure": "a calculated one from the Open Quantum Materials Database"}, "ground_state": {"method": "r²SCAN", "program": "dft", "energy_above_hull_meV_per_atom": 71, "magnetic_order": "none"}, "notes_on_the_results": {"notes": ["Every transition is moved up by 0.69 eV, which makes the least direct gap 1.39 eV, as in HSE06. The band gap in HSE06 is 1.06 eV, and without phonons nothing is absorbed between the two.", "The transition across r²SCAN's least direct gap, at M, is weak: its Kane energy 2|p|²/m is 0.17 eV, as a mean over polarisations (0.00 across c and 0.51 along c). Several states lie at each end, and the Kane energy is summed over those at one end. The first transition at that point whose mean Kane energy is 1 eV or more lies 1.05 eV higher.", "Some polarisation reaches 1 per μm at 1.39 eV, and at 1.61 eV all of them do, a spread of 0.22 eV. By axis, it is first reached at 1.61 eV across c and 1.39 eV along c.", "Up to 8 eV, the mean ε₂, smoothed, has a peak of 5.6 at 6.8 eV.", "Light of 589 nm lies above the direct gap, so the index there is the real part of a complex one, which we haven't tested and which can change fast with the wavelength. The mean index doesn't rise from 656 nm to 486, where it is 2.51 and 2.42, so it has no Abbe number.", "Sunlight (AM1.5G) offers 45.2 mA/cm² above the band gap of 1.06 eV, of which a film 500 nm thick on a mirror, with no reflection at its front, absorbs 30.3 by direct transitions. With only the radiative loss of a perfect absorber with that gap, a film's efficiency would be 21.1%. With so indirect a gap a real film also absorbs with a phonon's help, as silicon does, and could be far more efficient.", "Spin–orbit coupling, which is left out, narrows the least direct gap by 0.18 eV, and may move the onsets by as much. The absorption at 589 nm could then be much stronger.", "The remaining notes are on the crystal's structure and ground state.", "In r²SCAN, a gap as narrow as this crystal's is often half the real one, or less."]}, "run_times": {"this_property": ["HSE06 single point with band energies (4 atoms, 216 k-points, bands at 2 k-points): 13 s on 16 vCPUs (AMD EPYC).", "r²SCAN single point with independent-particle optics, 2 runs (4 atoms, 490 k-points): 8 s (1 k-point for the optics, 24 empty bands) and 90 s (32 empty bands) on 4 vCPUs (AMD EPYC).", "Together these used 10 vCPU-minutes."]}}